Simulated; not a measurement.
{"formula": "Mg2CdTe3", "space_group": "Cc", "property": "point defect", "of": {"defect": "Mg on Cd's site"}, "method": {"name": "DD-RSH-CAM supercell at one k-point, with the atoms held where r²SCAN+rVV10 left them after a search in PBEsol, and corrected for its size", "program": "VASP 6.6.1, with our DFT code for the band gap and the permittivities, and pydefect 0.10.1 for the correction", "known_error": "This sort of defect wasn't checked systematically, but donors' levels deeper than 0.1 eV were 0.4 eV from measured ones on average, and anion vacancies' 0.2 eV."}, "notes": ["Charges from +2 to −2 were calculated, in a supercell of 48 atoms whose images lie 12.1 Å apart. There, at one mean-value k-point, away from Γ, VASP relaxed 15 defect structures with PBEsol, and then, with r²SCAN+rVV10, the best at each charge that the defect held. A relaxation stops, often at its first step in the second functional, once it is predicted to gain under 4 meV more in the first or 8 meV in the second, and that gain is counted. One that runs out of steps may have up to 50 meV left. The size correction (after Kumagai and Oba) uses a static permittivity of 8.1 to 8.2 by axis.", "An electron that might trap itself beside it wasn't sought. Places off the site weren't searched at a charge of 0, and so small an ion may lie lower at one. Only the nearest neighbours are listed, so longer bonds may be left out.", "The remaining notes are on the crystal's structure and ground state.", "The gap in r²SCAN+rVV10 is typically 20 to 30% too narrow, by our tests.", "With spin–orbit coupling a gap in r²SCAN+rVV10 is usually too narrow, so it needn't be nearer the real one than the gap without."], "values": {"host_band_gap_eV": 3.3, "stable_charges": [0], "transition_levels": []}, "structure": {"cell": {"a": 7.914, "b": 13.713, "c": 7.921, "beta": 109.45}, "sites": [["Mg", "4a", 0, 0.0831, 0], ["Mg", "4a", 0.0017, 0.2495, 0.5001], ["Cd", "4a", 0.0016, 0.4161, 1.0007], ["Te", "4a", 0.3733, 0.0853, 0.122], ["Te", "4a", 0.3748, 0.2524, 0.6272], ["Te", "4a", 0.3806, 0.4166, 0.1272]], "relaxed_in": "r²SCAN+rVV10", "starting_structure": "a calculated one from the Alexandria database"}, "ground_state": {"method": "r²SCAN+rVV10", "program": "our DFT code", "energy_above_hull_meV_per_atom": 2, "magnetic_order": "none"}, "notes_on_the_results": {"notes": ["VASP then ran DD-RSH-CAM on two of the defect's structures and on the perfect cell, with the atoms held. Those are the states that were stable in r²SCAN or might become so, and the hybrid hasn't tested any other charge. The valence-band top is the perfect cell's highest level, moved by r²SCAN's step from its k-point to the true top, and the gap of 3.3 eV is DD-RSH-CAM's by our DFT code. These values leave out spin–orbit coupling, which narrows the ground state's gap by 0.26 eV. DD-RSH-CAM's share of exact exchange falls from 100% at short range to 18% at long range, which is the inverse of the crystal's electronic permittivity, and is half way between at 0.4 Å.", "The defect is neutral at every Fermi level, with no level found in the gap. No positive state was found to be stable in the gap (though the crossing (+2/0) lies only 0.07 eV inside the valence band). No negative state was found to be stable in the gap.", "Counting from the valence-band top, the study from r²SCAN+rVV10's energies, in HSE06's gap of 2.7 eV, has no level in the gap.", "At a charge of 0, it has 4 Te at 2.80 Å, where Cd had 4 Te at 2.83 Å."]}, "run_times": {"this_property": ["Our DFT code, r²SCAN DFPT permittivity and Born charges with their ground state (12 atoms, 36 k-points, further k-points of its own for the field's response): 88 s on 16 vCPUs (AMD EPYC).", "Our DFT code, RPA@r²SCAN dielectric matrix at one q-point with its ground state (12 atoms, 1 k-point, 1,691 empty bands, 150 eV screening cutoff): 46 s on 16 vCPUs (AMD EPYC).", "Our DFT code, DD-RSH-CAM single point (12 atoms, 3×3×3 k-mesh): 2.1 min on 16 vCPUs (AMD EPYC).", "Our DFT code, DD-RSH-CAM's screened stand-in single point with band energies (12 atoms, 3×3×3 k-mesh, bands at 1 k-point): 2.9 min on 16 vCPUs (AMD EPYC).", "Our DFT code, r²SCAN single point, 2 runs (12 atoms): 36 s (3×3×3 k-mesh) and 56 s (96 k-points) on 4 vCPUs (Intel Xeon Platinum 8488C).", "Our DFT code, r²SCAN single point with band energies, 3 runs (12 atoms): from 12 s (3×3×3 k-mesh, bands at 5 k-points) to 37 s (3×3×3 k-mesh, bands at 80 k-points) on 4 vCPUs (AMD EPYC), summing to 81 s.", "Our DFT code, HSE06 single point with band energies (12 atoms, 3×3×3 k-mesh, bands at 1 k-point): 86 s on 16 vCPUs (AMD EPYC).", "Our DFT code, r²SCAN DFPT Γ-point phonons, permittivity and Born charges with their ground state (12 atoms, 36 k-points, further k-points of its own for the field's response): 77 s on 16 vCPUs (AMD EPYC).", "pydefect, finite-size charge corrections, 17 runs: 2 to 4 s each on 4 vCPUs, summing to 42 s.", "Its runs, timed or not, include those on the perfect crystal, and the semilocal search for the defect's structures."]}}